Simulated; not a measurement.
{"step": "Ni(CH3C(CH2)CH3)(tmeda)Cl* → Ni(tmeda)Cl* + CH3C(CH2)CH3*", "abbreviations": {"tmeda": "tetramethylethylenediamine, C6H16N2"}, "face": "NiAl(100)", "about": "Part of a network of reactions for the thermal atomic layer deposition of NiAl on itself. The slab was cut from the crystal at rev-vdW-DF2's lattice (a = 2.881 Å), and is 8.6 Å thick, with its lowest 57% of atoms held and Al outermost. In rev-vdW-DF2 its surface energy is 26% above that of the lowest face that was tried, (110), at chemical potentials midway between those of the film's equilibria with its two neighbouring solids. In rev-vdW-DF2's tests of this slab with Cl, CO and an adatom, a finer k-mesh than the energies' moved an energy of adsorption by up to 0.02 eV (1.4%), a wider cell (where the site was the same) by 0.007 eV (0.4%), and more held layers by 0.03 eV (1.9%), where the percentages are of those energies' mean size.", "method": "Plane-wave PAW DFT in our DFT code. rev-vdW-DF2 made the structures and vibrations, from starts that learned potentials proposed, and r²SCAN+rVV10, optB88-vdW and RPBE are single points on those structures. optB88-vdW is close kin to rev-vdW-DF2, so their agreement shows little, and RPBE has no dispersion, so it binds large fragments too weakly. A star marks what is adsorbed. Each fragment is alone in its cell on a clean face, where a film that grows is crowded and rough. Energies are electronic, with no zero-point energy unless they say so. The slab is Al72Ni54, with its lowest 72 atoms held, in a cell of 1.49 nm² by 30 Å, with a dipole correction. Its k-mesh is 2×2 shifted for structures and 3×3 shifted for energies, which are extrapolated from a Gaussian smearing of 0.2 eV. Each energy had a search for lower electronic states. rev-vdW-DF2's also tested for a magnet, and the other methods have spin only where it found one. Wavenumbers are with the slab held still, so by the reduced mass the stretch of a bond to one of its atoms is too low, by up to about half where that atom is much the lighter. Reactants and products are each at their lowest found, and apart, from runs that aren't among those timed here. Atoms count as bonded within 1.22 times the sum of their covalent radii plus 0.1 Å, and hollows of different stacking aren't told apart.", "search": "The learned potential PET-MAD began 32 scans, and refined the lowest, which it also tried at 24 other places. Another learned potential climbed from 32 copies of the lowest tops. DFT tried 1 of the lowest paths, and a lower one may exist. Moves between sites and conformers are taken to be faster than the step. One calculator jumped between all these structures, which is the likely cause of any warning on its trajectory's energy.", "known_errors": ["Against 15 barriers of small molecules on Ru, Rh, Ir and NiAl, derived from measurements (three are those of functionals that match molecular beams, one of them RPBE), the mean absolute error was 0.41 eV (46% of the mean size) in rev-vdW-DF2, 0.50 (55%) in r²SCAN+rVV10, 0.35 (39%) in optB88-vdW and 0.16 (18%) in RPBE. On average rev-vdW-DF2 put the 7 from the gas 0.56 eV (77%) too low, the 5 splittings on the surface 0.29 eV (31%) too low and the 3 recombinations 0.28 eV (22%) too high. In rev-vdW-DF2, 29 differences between them of over 0.2 eV (0.87 on average) were 58% off, and 86% had the right sign. So rev-vdW-DF2 missed our pass mark (0.2 eV and 25%, with differences under 50% off and 85% right in sign). RPBE met it. Trends between faces are barely tested. No measured case had a halogen, a precursor or a large ligand, or was on Mo or a silicide.", "In all 26 whole reactions that were checked against tabulated enthalpies (of metal halides, carbonyls and RuO₄), all four methods put the way from the gaseous precursor to the film too far uphill, by a mean 1.6 to 1.9 eV a molecule (47% to 57% of the mean size). Their spread doesn't show this error, and how it's shared among the steps is unknown.", "A random 162 steps were searched again on PET-MAD alone, about three times as hard and from another seed. In rev-vdW-DF2 its top was over 0.1 eV lower (about 14% of a typical barrier) in 24, and that much higher in 11. Only 10 of the lower ones were converged saddles that lead to the products, and those were at most 0.5 eV lower.", "As a test of the program alone, VASP made r²SCAN+rVV10 single points on the same structures for 1099 steps of smaller fragments without spin. Its barriers differed from our DFT code's by a mean 0.004 eV (0.6% of their mean size), and by at most 0.03."], "outcome": "On the lowest proposed path DFT found no saddle, and its start relaxed straight to the products. The top is no stationary point: DFT relaxed it with its reacting coordinates held where PET-MAD's path was highest, and with springs on any other bond within the adsorbate that was about to part.", "rates": {"about": "By transition-state theory, at kT/h over the highest in free energy of the top and the two sides, with no tunnelling, diffusion or count of equivalent paths. Where two fragments meet, a constant is per site, and is to be multiplied by both coverages. The adsorbate's atoms vibrate harmonically on a rigid slab, with imaginary modes and those under 50 cm⁻¹ raised to that, which understates the entropy of what is loosely bound.", "°C": [200, 300, 400]}, "in_rev-vdW-DF2": {"apart": {"Ni(tmeda)Cl*": "Ni to 4 Al and 1 Ni; N to 1 Al; Cl to 1 Al", "CH3C(CH2)CH3*": "C to 1 Al (×2)"}, "along_the_path": {"top": {"eV_against_the_top_on_the_structures_mesh": 0.0, "parting_Ni1–C2_Å": 1.97, "bonded": "Ni to 2 Al; C to 1 Al; Cl to 1 Al"}, "after": {"eV_against_the_top_on_the_structures_mesh": -0.94, "parting_Ni1–C2_Å": 2.89, "bonded": "Ni to 4 Al; C to 1 Al (×2); Cl to 1 Al"}}, "at_the_top": {"bonds_to_the_slab_Å": {"Ni1–Al(s)": [2.37, 2.38], "C5–Al(s)": [2.07], "Cl38–Al(s)": [2.23]}, "own_bonds_Å": {"Ni1–C2": 1.97, "C2–C5": 1.54, "C5–C6": 1.53, "C5–C10": 1.54, "Ni1–N18": 2.18, "C14–N18": 1.48, "N18–C19": 1.49, "N18–C23": 1.5, "C23–C26": 1.52, "C26–N29": 1.46, "N29–C30": 1.46, "N29–C34": 1.45, "Ni1–Cl38": 2.51}, "bader_charge_e": -2.21, "bader_charges_e": {"Ni1": -0.41, "C2": -0.21, "C5": -0.54, "C6": 0.01, "C10": 0.01, "C14": 0.29, "N18": -0.92, "C19": 0.28, "C23": 0.29, "C26": 0.34, "N29": -0.95, "C30": 0.34, "C34": 0.34, "Cl38": -0.8}, "work_function_eV": {"clean": 4.24, "with_it": 3.56}, "largest_move_of_a_slab_atom_Å": 0.19, "wavenumbers_cm-1": "14 36 46 60 63 75 86 98 99 122 131 136 142 178 201 214 223 229 240 251 261 272 275 276 285 298 307 316 335 367 389 394 429 434 442 482 569 575 618 755 792 801 901 906 925 931 970 982 1003 1012 1025 1035 1039 1073 1081 1088 1112 1122 1132 1136 1158 1166 1194 1212 1250 1276 1300 1330 1337 1351 1355 1370 1380 1391 1400 1404 1412 1414 1421 1424 1426 1431 1434 1434 1438 1443 1445 1451 1455 1458 2691 2757 2801 2816 2854 2860 2872 2877 2887 2897 2911 2925 2936 2951 2955 2969 2974 2975 2981 2985 3018 3022 3023 3061", "structure_Å": "Ni1 0.00 0.00 1.84; C2 1.28 -1.41 2.34; H3 2.30 -1.05 2.03; H4 1.24 -1.22 3.43; C5 1.26 -2.94 2.17; C6 0.00 -3.52 2.81; H7 -0.06 -4.62 2.73; H8 -0.93 -3.10 2.38; H9 -0.02 -3.28 3.90; C10 2.47 -3.51 2.95; H11 2.40 -3.23 4.02; H12 2.50 -4.62 2.90; H13 3.43 -3.14 2.57; C14 1.79 1.83 3.36; H15 1.82 2.45 2.46; H16 2.51 1.00 3.24; H17 2.09 2.44 4.22; N18 0.42 1.29 3.54; C19 -0.50 2.46 3.64; H20 -0.48 3.01 2.68; H21 -0.16 3.14 4.44; H22 -1.51 2.12 3.85; C23 0.42 0.59 4.87; H24 0.59 1.35 5.65; H25 1.31 -0.05 4.88; C26 -0.78 -0.29 5.20; H27 -0.97 -0.95 4.34; H28 -0.46 -0.95 6.04; N29 -2.02 0.40 5.52; C30 -3.12 -0.55 5.60; H31 -4.06 -0.02 5.78; H32 -2.98 -1.30 6.41; H33 -3.21 -1.09 4.64; C34 -1.93 1.17 6.76; H35 -1.17 1.96 6.68; H36 -2.90 1.65 6.96; H37 -1.67 0.53 7.63; Cl38 -2.47 0.22 2.25; Al(s) 1.43 0.50 0.02; Al(s) -0.48 -1.46 0.02; Al(s) 1.48 -3.47 0.18; Al(s) -2.55 0.53 0.04"}}, "notes": ["Ni(CH3C(CH2)CH3)(tmeda)Cl* has no energy, as it relaxed to Ni(CH3C(CH2)CH3)* + tmeda* + Cl*.", "Whatever has over nine atoms other than H is in a wider cell than the rest. Each energy is taken against its own cell's clean slab."], "run_times": ["a search for a fragment's poses with the learned potential PET-MAD (164 atoms): 2,038 s on 16 vCPUs (AMD EPYC).", "a search for a step's saddles with the learned potential PET-MAD (164 atoms): 7,735 s on 16 vCPUs (Intel Xeon).", "rev-vdW-DF2 search for a saddle and its ends in our DFT code, with the learned potential PET-MAD choosing the steps (164 atoms): 1,394 s on 16 vCPUs (AMD EPYC).", "rev-vdW-DF2 relaxation of a slab in our DFT code (126 atoms): 69 s on 16 vCPUs (Intel Xeon).", "rev-vdW-DF2 single point on a slab in our DFT code, with a search for lower electronic states, 2 runs (126 atoms): 56 to 1,028 s each on 16 vCPUs (Intel Xeon).", "r²SCAN+rVV10 single point on a slab in our DFT code, with a search for lower electronic states, 2 runs (126 to 164 atoms): 351 to 396 s each on 16 vCPUs (AMD EPYC, Intel Xeon).", "optB88-vdW single point on a slab in our DFT code, with a search for lower electronic states, 2 runs (126 to 164 atoms): 212 to 435 s each on 16 vCPUs (Intel Xeon).", "RPBE single point on a slab in our DFT code, with a search for lower electronic states, 2 runs (126 to 164 atoms): 76 to 366 s each on 16 vCPUs (AMD EPYC, Intel Xeon).", "searches for saddles and their ends with a learned potential, and not DFT (164 atoms): 20 s on one shared H100.", "a run of our DFT code that needed more memory (164 atoms): 1,604 s on 16 vCPUs (Intel Xeon).", "rev-vdW-DF2 single point on a slab in our DFT code, with a search for lower electronic states (164 atoms): 314 s on 32 vCPUs (AMD EPYC).", "rev-vdW-DF2 force constants of an adsorbate by finite differences in our DFT code, 7 runs (164 atoms): 863 to 2,190 s each on 16 vCPUs (AMD EPYC, Intel Xeon)."]}